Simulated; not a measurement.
{"formula": "Ba2Pd6ZnB", "space_group": "R-3m", "property": "Bader charges", "method": {"name": "r²SCAN, with Bader's analysis of the density", "program": "our DFT code", "known_error": "In our tests on over 100 crystals, our DFT code's and VASP's mean charges of an element differed by 0.01 e in the median, and by about 0.3 e at most, in perchlorates, where our DFT code's match a calculation with all the electrons."}, "notes": ["A Bader charge is not an oxidation state: in a salt it's usually smaller, and in an alloy it also counts how the atoms share the space.", "Our own script averages the atoms' charges, and gives any maximum of the density on a bond between two like atoms of a non-metal or metalloid to those atoms.", "Electrons between the atoms, as in an electride, count as an atom's unless the density has a maximum there."], "structure": {"cell": {"a": 5.935, "c": 19.138}, "sites": [["Ba", "6c", 0, 0, 0.2786], ["Pd", "18h", 0.1576, 0.8424, 0.1087], ["Zn", "3a", 0, 0, 0], ["B", "3b", 0, 0, 0.5]], "relaxed_in": "r²SCAN", "starting_structure": "a calculated one from the Alexandria database"}, "values": {"mean_charges_e": {"Ba": 1.25, "Pd": -0.46, "Zn": 0.12, "B": 0.15}, "mean_basin_volumes_Å3": {"Ba": 24.4, "Pd": 20.5, "Zn": 15.8, "B": 6.9}}, "ground_state": {"method": "r²SCAN", "program": "our DFT code", "energy_above_hull_meV_per_atom": 44, "magnetic_order": "none"}, "run_times": {"this_property": ["Our DFT code, r²SCAN single point with Bader charges (10 atoms, 675 k-points): 49 s on 4 vCPUs (AMD EPYC)."]}}